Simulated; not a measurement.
{"formula": "PdAuAl", "space_group": "Cmcm", "property": "optical response and colour of a metal", "method": {"name": "r²SCAN", "program": "dft", "known_error": "In our tests on 21 metals, its reflectance near 633 nm missed the measured one by 4 percentage points in the median, but by 19 to 28 in copper, TiN and AuAl₂, and in an earlier test by 38 in VN."}, "notes": ["The spectrum is that of independent particles, without local fields or spin–orbit coupling. The free electrons' damping isn't calculated, but taken as 0.1 eV. The transitions between bands are smeared by 0.1 eV, and their lifetimes, which would smooth peaks and dips, are left out.", "A reflectance is a flat surface's at normal incidence, and the colour is that of its mirror reflection in daylight. They and ε are means over polarisations. The film is free-standing and has that mean ε, and the sunlight is AM1.5G. The sphere is far smaller than the wavelength, and a value for a range is a mean over photon energy. The dip is the lowest clear local minimum from 390 to 750 nm, and its place is only rough.", "r²SCAN puts the filled d bands of Au too high, so any transitions from them begin too low, in a true metal by some tenths of an eV.", "The lowest plasmon is taken as the first energy at which ε₁ rises through zero with an ε₂ under 2, or under 5 if that zero is sharp. The strongest peak of energy loss can lie far higher. Over 8 eV ε₁ often grazes zero, so the plasmon can be many eV wide, and another zero could have counted. Its energy hasn't been tested against measurement."], "values": {"unscreened_plasma_energy_of_free_electrons_eV": 7.57, "least_unscreened_plasma_energy_over_polarisations_eV": 6.79, "polarisation_of_plasmon_and_onset": "along c", "lowest_plasmon_eV": 16.62, "interband_onset_eV": null, "reflectance_percent": {"450 nm": 37, "550 nm": 66, "633 nm": 80, "650 nm": 81}, "permittivity_at_633_nm": {"ε1": -13, "ε2": 6.6}, "dip_in_reflectance": {"wavelength_nm": 460, "reflectance_percent": 37}, "interband_ε2": {"0.5 eV": 32, "0.75 eV": 26, "1 eV": 24, "1.25 eV": 18, "1.5 eV": 14, "2 eV": 5.5, "3 eV": 8.0, "5 eV": 5.5}, "plasmonic_quality_−ε1/ε2_at_633_nm": 1.9, "colour_CIELAB": {"L*": 85, "a*": 5, "b*": 28, "C*": 29}, "sunlight_absorbed_by_an_opaque_piece_percent": 27, "daylight_through_a_10_nm_film_percent": 52, "width_of_hyperbolic_range_eV": 0.0, "absorption_of_a_small_sphere_in_water_um2_per_um3": {"400 to 700 nm": 30, "700 to 1350 nm": 2.6}, "mean_interband_ε2_from_800_to_2500_nm": 22}, "structure": {"cell": {"a": 4.338, "b": 9.723, "c": 4.356}, "sites": [["Pd", "4c", 0, 0.105, 0.25], ["Au", "4c", 0, 0.4038, 0.25], ["Al", "4c", 0, 0.7511, 0.25]], "relaxed_in": "r²SCAN", "starting_structure": "a calculated one from the Alexandria database"}, "ground_state": {"method": "r²SCAN", "program": "dft", "energy_above_hull_meV_per_atom": 39, "magnetic_order": "none"}, "notes_on_the_results": {"notes": ["The free electrons' plasma energy is 7.57 eV (7.8 along a, 6.8 along b and 8.1 along c). The plasmon is given for light polarised along c, where the crystal conducts best. That polarisation's ε₁ first rises through zero at 2.91 eV, but with an ε₂ of 7.3 that is too damped to count as a plasmon. The lowest zero that is sharp, or has little loss, is the plasmon at 16.62 eV.", "Up to 8 eV, the mean ε₂ of the transitions between bands has a local peak of 8.5 at 3.3 eV. For light polarised along c, the ε₂ of the transitions between bands is already over 1 at 0.3 eV, the lowest energy that is looked at, so no onset is given. A clear window, in which it stays under 1 just above the plasmon, is looked for only where the plasmon lies under 5 eV.", "At 633 nm, depending on the polarisation, it reflects 82% along a, 76% along b and 82% along c, a contrast of 6 points.", "Between 0.5 and 5 eV, a small sphere of it in water absorbs with its most prominent peak at 2.42 eV, where its cross-section for each volume is 51 μm² per μm³ and ε is −3.6 + 4.5i for the polarisation that absorbs most. By 5 eV that cross-section has risen further, to 71. The sphere's plasmon needs ε₁ near −3.5 and a small ε₂.", "From 6.30 eV to 7.21 eV, ε₁ is negative for one polarisation and positive for another, and that is the widest of several such stretches. But to count as hyperbolic it has to be larger in size than ε₂ in both, and no such range is 0.05 eV wide. Within that stretch it comes nearest at 6.72 eV, where ε is 0.59 + 5.5i along a, −0.56 + 4.7i along b and 0.61 + 5.0i along c.", "The remaining notes are on the crystal's structure and ground state.", "The crystal lies 39 meV per atom above another structure of this formula, one built by analogy with a form of PdAuGa, in space group P-62m."]}, "run_times": {"this_property": ["r²SCAN single point with independent-particle optics (6 atoms, 600 k-points, 300-point k-mesh for the optics, 81 bands, k·p interpolation between the k-points): 68 s on 4 vCPUs (Intel Xeon)."]}}